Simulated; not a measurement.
{"formula": "FeTiTe", "space_group": "F-43m", "property": "electronic permittivity and Born charges", "method": {"name": "HSE06 perturbation theory, with the ions held, on the structure from r²SCAN", "program": "dft", "known_error": "In our tests of HSE06 on 19 crystals without moments, the electronic permittivity was typically 2% from the measured one, and at worst 35% too low."}, "notes": ["The indices and the reflectance, at normal incidence, hold well below the gap and above the vibrations, and the polarisability is by Clausius and Mossotti's relation.", "The structure's stability wasn't tested in HSE06.", "The values leave out spin–orbit coupling.", "The remaining notes are on the crystal's structure and ground state.", "The gap in r²SCAN is typically 20 to 30% too narrow, by our tests.", "r²SCAN puts the magnetic metals Cr, Fe and Co too low in energy beside many of their compounds, so this crystal's energy above the hull may be too high."], "caution": "Some of these results are doubtful; see the notes after them.", "structure": {"cell": {"a": 5.844}, "sites": [["Fe", "4a", 0, 0, 0], ["Ti", "4c", 0.25, 0.25, 0.25], ["Te", "4d", 0.75, 0.75, 0.75]], "relaxed_in": "r²SCAN", "starting_structure": "a calculated one from the Materials Project"}, "values": {"electronic_permittivity": 17.3, "refractive_index": 4.16, "principal_refractive_indices": [4.155, 4.155, 4.155], "birefringence": 0.0, "reflectance_below_the_gap": 0.375, "electronic_polarisability_Å3_per_formula_unit": 10.1, "electronic_permittivity_tensor": [[17.3, 0, 0], [0, 17.3, 0], [0, 0, 17.3]], "born_charges_e": [{"site": "Fe", "mean": -6.63}, {"site": "Ti", "mean": 3.5}, {"site": "Te", "mean": 3.13}]}, "ground_state": {"method": "r²SCAN", "program": "dft", "energy_above_hull_meV_per_atom": 150, "magnetic_order": "none"}, "notes_on_the_results": {"notes": ["Where the gap without exact exchange is narrow or closed, as it is here, HSE06's electronic permittivity can be far off."]}, "run_times": {"this_property": ["HSE06 single point (3 atoms, 5×5×5 k-mesh): 8 s on 16 vCPUs (AMD EPYC).", "HSE06 DFPT permittivity and Born charges with their ground state (3 atoms, 5×5×5 k-mesh, further k-points of its own for the field's response): 16 s on 16 vCPUs (AMD EPYC).", "Together these used 6.4 vCPU-minutes."]}}